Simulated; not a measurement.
{"step": "CH2CCHCCH2* → CH2CCHCCH* + H*", "face": "NiAl(110)", "about": "Part of a network of reactions for the thermal atomic layer deposition of NiAl on itself. The slab was cut from the crystal at rev-vdW-DF2's lattice (a = 2.881 Å), and is 6.2 Å thick, with its lowest 50% of atoms held and Al and Ni outermost. In rev-vdW-DF2 it had the lowest surface energy of 8 endings of 5 low-index faces that aren't polar, each in its smallest cell, at chemical potentials midway between those of the film's equilibria with its two neighbouring solids. In rev-vdW-DF2's tests of this slab with Cl, CO and an adatom, a finer k-mesh than the energies' moved an energy of adsorption by up to 0.02 eV (1.2%), a wider cell (where the site was the same) by 0.01 eV (1.1%), and more held layers by 0.04 eV (2.9%), where the percentages are of those energies' mean size.", "method": "Plane-wave PAW DFT in our DFT code. rev-vdW-DF2 made the structures and vibrations, from starts that learned potentials proposed, and r²SCAN+rVV10, optB88-vdW and RPBE are single points on those structures. optB88-vdW is close kin to rev-vdW-DF2, so their agreement shows little, and RPBE has no dispersion, so it binds large fragments too weakly. A star marks what is adsorbed. Each fragment is alone in its cell on a clean face, where a film that grows is crowded and rough. Energies are electronic, with no zero-point energy unless they say so. The slab is Al32Ni32, with its lowest 32 atoms held, in a cell of 0.94 nm² by 22.5 Å, with a dipole correction. Its k-mesh is 2×2 shifted for structures and 3×3 for energies, which are extrapolated from a Gaussian smearing of 0.2 eV. Each energy had a search for lower electronic states. rev-vdW-DF2's also tested for a magnet, and the other methods have spin only where it found one. Wavenumbers are with the slab held still, so by the reduced mass the stretch of a bond to one of its atoms is too low, by up to about half where that atom is much the lighter. Reactants and products are each at their lowest found, and apart, from runs that aren't among those timed here. Atoms count as bonded within 1.22 times the sum of their covalent radii plus 0.1 Å, and hollows of different stacking aren't told apart.", "search": "The learned potential PET-MAD began 18 scans and 40 guesses with the bonds half made, and refined the lowest, which it also tried at 24 other places. Another learned potential climbed from 32 copies of the lowest tops. DFT tried 2 of the lowest paths, and a lower one may exist. Moves between sites and conformers are taken to be faster than the step. One calculator jumped between all these structures, which is the likely cause of any warning on its trajectory's energy.", "known_errors": ["Against 15 barriers of small molecules on Ru, Rh, Ir and NiAl, derived from measurements (three are those of functionals that match molecular beams, one of them RPBE), the mean absolute error was 0.41 eV (46% of the mean size) in rev-vdW-DF2, 0.50 (55%) in r²SCAN+rVV10, 0.35 (39%) in optB88-vdW and 0.16 (18%) in RPBE. On average rev-vdW-DF2 put the 7 from the gas 0.56 eV (77%) too low, the 5 splittings on the surface 0.29 eV (31%) too low and the 3 recombinations 0.28 eV (22%) too high. In rev-vdW-DF2, 29 differences between them of over 0.2 eV (0.87 on average) were 58% off, and 86% had the right sign. So rev-vdW-DF2 missed our pass mark (0.2 eV and 25%, with differences under 50% off and 85% right in sign). RPBE met it. Trends between faces are barely tested. No measured case had a halogen, a precursor or a large ligand, or was on Mo or a silicide.", "A random 162 steps were searched again on PET-MAD alone, about three times as hard and from another seed. In rev-vdW-DF2 its top was over 0.1 eV lower (about 14% of a typical barrier) in 24, and that much higher in 11. Only 10 of the lower ones were converged saddles that lead to the products, and those were at most 0.5 eV lower.", "As a test of the program alone, VASP made r²SCAN+rVV10 single points on the same structures for 1099 steps of smaller fragments without spin. Its barriers differed from our DFT code's by a mean 0.004 eV (0.6% of their mean size), and by at most 0.03."], "outcome": "The top is a saddle that was converged on DFT's forces, with a negative curvature along its mode. DFT relaxations from its two sides gave the structures before and after it. Those could stop at 0.05 eV/Å, so either may be a shelf and no true minimum.", "top_above_the_reactants_eV": {"rev-vdW-DF2": 1.06, "r²SCAN+rVV10": 1.07, "optB88-vdW": 1.11, "RPBE": 1.19, "range": "0.13 eV, 12% of their mean size (0.05 eV without RPBE)"}, "reaction_energy_eV": {"rev-vdW-DF2": 0.3, "r²SCAN+rVV10": 0.14, "optB88-vdW": 0.41, "RPBE": 0.31, "range": "0.27 eV, 93% of their mean size (0.27 eV without RPBE)", "signs": "agree"}, "rates": {"about": "By transition-state theory, at kT/h over the highest in free energy of the top and the two sides, with no tunnelling, diffusion or count of equivalent paths. Where two fragments meet, a constant is per site, and is to be multiplied by both coverages. The adsorbate's atoms vibrate harmonically on a rigid slab, with imaginary modes and those under 50 cm⁻¹ raised to that, which understates the entropy of what is loosely bound.", "°C": [200, 300, 400], "forward": {"rev-vdW-DF2_zero_point_change_to_the_top_eV": -0.16, "rev-vdW-DF2_prefactor_over_the_top_at_300_°C_per_s": "6.0e+12", "log10_rate_constant_per_s": {"rev-vdW-DF2": [3.1, 4.9, 6.1], "r²SCAN+rVV10": [3.0, 4.8, 6.0], "optB88-vdW": [2.6, 4.4, 5.7], "RPBE": [1.7, 3.7, 5.1], "range": [1.4, 1.2, 1.0], "range_without_RPBE": [0.5, 0.5, 0.4]}}, "backward": {"rev-vdW-DF2_zero_point_change_to_the_top_eV": 0.0, "rev-vdW-DF2_prefactor_over_the_top_at_300_°C_per_s": "6.0e+12", "log10_rate_constant_per_s": {"rev-vdW-DF2": [4.7, 6.1, 7.1], "r²SCAN+rVV10": [2.8, 4.6, 5.8], "optB88-vdW": [5.2, 6.6, 7.5], "RPBE": [3.4, 5.1, 6.2], "range": [2.4, 2.0, 1.7], "range_without_RPBE": [2.4, 2.0, 1.7]}}}, "in_rev-vdW-DF2": {"apart": {"CH2CCHCCH2*": "C to 1 Ni (×3); C to 1 Al and 1 Ni (×2)", "CH2CCHCCH*": "C to 1 Al and 2 Ni; C to 1 Al and 1 Ni (×2); C to 1 Al; C to 1 Ni", "H*": "H to 1 Al and 2 Ni"}, "along_the_path": {"before": {"eV_against_the_top_on_the_structures_mesh": -1.09, "parting_C1–H3_Å": 1.09, "bonded": "C to 1 Ni (×3); C to 1 Al and 1 Ni; C to 1 Al and 2 Ni"}, "top": {"eV_against_the_top_on_the_structures_mesh": 0.0, "parting_C1–H3_Å": 1.82, "bonded": "C to 1 Al and 1 Ni (×2); H to 1 Ni; C to 1 Ni (×2); C to 1 Al and 2 Ni"}, "after": {"eV_against_the_top_on_the_structures_mesh": -0.32, "parting_C1–H3_Å": 2.73, "bonded": "C to 1 Al and 1 Ni (×3); H to 1 Al and 2 Ni; C to 1 Ni (×2)"}}, "at_the_top": {"bonds_to_the_slab_Å": {"C1–Ni(s)": [1.98], "C1–Al(s)": [2.1], "H3–Ni(s)": [1.49], "C4–Ni(s)": [2.03], "C4–Al(s)": [2.04], "C5–Ni(s)": [2.08], "C7–Al(s)": [1.99], "C7–Ni(s)": [2.32, 2.35], "C8–Ni(s)": [2.08]}, "own_bonds_Å": {"C1–C4": 1.46, "C4–C5": 1.42, "C5–C7": 1.44, "C7–C8": 1.43}, "bader_charge_e": -2.35, "bader_charges_e": {"C1": -0.66, "C4": -0.68, "C5": -0.11, "C7": -0.68, "C8": -0.17}, "work_function_eV": {"clean": 4.89, "with_it": 4.44}, "d_band_centre_of_the_bonded_atoms_when_clean_eV": -1.53, "largest_move_of_a_slab_atom_Å": 0.45, "wavenumbers_cm-1": "700i 162 199 255 306 327 376 429 442 460 477 535 592 695 730 861 895 946 1055 1078 1146 1200 1259 1362 1436 1867 2929 2948 2955 3005", "structure_Å": "C1 0.00 0.00 1.45; H2 0.15 -0.43 2.45; H3 -1.65 -0.76 1.37; C4 -0.14 1.45 1.33; C5 0.82 2.33 1.88; H6 1.56 1.92 2.60; C7 0.91 3.71 1.51; C8 1.99 4.54 1.96; H9 1.77 5.58 2.20; H10 2.75 4.12 2.64; Al(s) 1.54 -0.46 0.09; Ni(s) -1.07 -0.82 0.00; Al(s) -1.68 1.93 0.08; Ni(s) 1.07 2.07 -0.17; Al(s) -0.24 4.41 0.04; Ni(s) 2.53 4.31 -0.04"}}, "run_times": ["a search for a fragment's poses with the learned potential PET-MAD (74 atoms): 352 s on 16 vCPUs (AMD EPYC).", "a search for a step's saddles with the learned potential PET-MAD (74 atoms): 321 s on 16 vCPUs (AMD EPYC).", "rev-vdW-DF2 search for a saddle and its ends in our DFT code, with the learned potential PET-MAD choosing the steps, 2 runs (74 atoms): 309 to 382 s each on 16 vCPUs (AMD EPYC).", "rev-vdW-DF2 relaxation of a slab in our DFT code (64 atoms): 23 s on 16 vCPUs (AMD EPYC).", "rev-vdW-DF2 single point on a slab in our DFT code, with a search for lower electronic states, 3 runs (64 to 74 atoms): 11 to 219 s each on 16 vCPUs (AMD EPYC).", "r²SCAN+rVV10 single point on a slab in our DFT code, with a search for lower electronic states, 2 runs (64 to 74 atoms): 71 to 90 s each on 16 vCPUs (AMD EPYC).", "optB88-vdW single point on a slab in our DFT code, with a search for lower electronic states, 2 runs (64 to 74 atoms): 18 to 44 s each on 16 vCPUs (AMD EPYC).", "RPBE single point on a slab in our DFT code, with a search for lower electronic states, 2 runs (64 to 74 atoms): 17 to 26 s each on 16 vCPUs (AMD EPYC).", "searches for saddles and their ends with a learned potential, and not DFT (74 atoms): 6 s on one shared H100.", "rev-vdW-DF2 force constants of an adsorbate by finite differences in our DFT code, 2 runs (74 atoms): 324 to 415 s each on 16 vCPUs (AMD EPYC)."]}